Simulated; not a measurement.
{"formula": "K2TlCrCl8", "space_group": "P2/m", "property": "band gap", "method": {"name": "HSE06, without phonons or spin–orbit coupling, but for the values that name the coupling", "program": "dft", "known_error": "In our tests on 44 magnetic insulators of 3d metals, HSE06 missed the measured gap, mostly an edge of absorption, by 0.7 eV on average, and was usually too wide."}, "notes": ["The least direct gap is taken within one spin.", "HSE06's band edges were sought on its k-mesh, at points where the ground state's bands lie at or near their edges, and where its own levels pointed to a narrower gap. So a place that symmetry doesn't fix is usually taken from those bands, and is only rough.", "Excitations within a partly filled d shell can absorb light far below this gap.", "That is with the moments along c, and is only an estimate, since a magnet's band edges may be other states in the two methods.", "Coordinates of k are in the reciprocal axes of the conventional cell.", "The remaining notes are on the crystal's structure and ground state.", "r²SCAN+U+rVV10 can choose the wrong magnetic order, or give one to a crystal that really has none."], "caution": "The crystal's structure or ground state is in some doubt; see the notes after the results.", "structure": {"cell": {"a": 6.168, "b": 7.733, "c": 6.938, "beta": 90.97}, "sites": [["K", "2i", 0, 0.2639, 0], ["Tl", "1g", 0.5, 0, 0.5], ["Cr", "1h", 0.5, 0.5, 0.5], ["Cl", "2m", 0.2999, 0, 0.189], ["Cl", "2n", 0.3139, 0.5, 0.2069], ["Cl", "4o", 0.2655, 0.2773, 0.6167]], "relaxed_in": "r²SCAN+U+rVV10 (U = 1 eV on Cr)", "starting_structure": "a calculated one from the Alexandria database"}, "values": {"band_gap_eV": 2.56, "gap_type": "between opposite spins", "valence_top_at": "zone-boundary point k = (0, 0, 0.5)", "conduction_bottom_at": "Γ", "least_direct_gap_eV": 2.85, "least_direct_gap_at": "near k = (0.37, 0, −0.42)", "band_gap_with_spin_orbit_eV": 2.57, "sizes_of_the_largest_moments_within_atomic_spheres_μB": {"Cr": 2.74}}, "ground_state": {"method": "r²SCAN+U+rVV10", "program": "dft", "energy_above_hull_meV_per_atom": 78, "band_gap_eV": 1.61, "band_gap_with_spin_orbit_eV": 1.63, "magnetic_order": "ferromagnetic", "kind_of_order_is_decided_in_this_method": false}, "notes_on_the_results": {"notes": ["The valence top is in the majority spin, and the conduction bottom in the other.", "The gap with spin–orbit coupling is HSE06's, plus the 0.01 eV that the coupling adds to the gap in r²SCAN+U+rVV10 on this structure.", "The remaining notes are on the crystal's structure and ground state.", "The magnetic order is undecided, since the lowest states are too close to rank with confidence.", "The gap depends on the order: in r²SCAN+U+rVV10 and on the same k-points, another state, with opposed spins and no net moment, has a gap that is 0.17 eV wider."]}, "run_times": {"this_property": ["HSE06 single point with band energies (12 atoms, 24 k-points, bands at 8 k-points, spin-polarised): 43 s on 16 vCPUs (Intel Xeon)."]}}